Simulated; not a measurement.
{"formula": "Ba3As14", "space_group": "P2_1/c", "property": "point defect", "of": {"defect": "Ba vacancy", "site": ["Ba", "4e", 0.1816, 0.1565, 0.3742]}, "method": {"name": "HSE06 supercell at one k-point, with the atoms held where r²SCAN+rVV10 left them after a search in PBEsol, and corrected for its size", "program": "VASP 6.6.1, with our DFT code for the band gap and the permittivities, and pydefect 0.10.1 for the correction"}, "notes": ["Charges from +2 to −2 were calculated, in a supercell of 68 atoms whose images lie 12.2 Å apart. There, at one mean-value k-point, away from Γ, VASP relaxed 13 defect structures with PBEsol, and then, with r²SCAN+rVV10, the best at each charge that the defect held. A relaxation stops, often at its first step in the second functional, once it is predicted to gain under 4 meV more in the first or 8 meV in the second, and that gain is counted. One that runs out of steps may have up to 50 meV left. The size correction (after Kumagai and Oba) uses a static permittivity of 13.7 to 18.0 by axis. Of two sites it is on the one that is lowest at a charge of 0, by 0.57 eV in PBEsol. Its other charges were started only there, and on another site its levels may differ.", "Only the nearest neighbours are listed, so longer bonds may be left out.", "The remaining notes are on the crystal's structure and ground state.", "The gap in r²SCAN+rVV10 is typically 20 to 30% too narrow, by our tests."], "caution": "Some of these results are doubtful; see the notes after them.", "values": {"host_band_gap_eV": 1.76, "stable_charges": null, "transition_levels": [{"charges": "+2/0", "above_valence_band_eV": null, "below_conduction_band_eV": null}, {"charges": "0/-2", "above_valence_band_eV": null, "below_conduction_band_eV": null}]}, "structure": {"cell": {"a": 6.866, "b": 13.671, "c": 12.18, "beta": 124.09}, "sites": [["Ba", "2a", 0, 0, 0], ["Ba", "4e", 0.1816, 0.1565, 0.3742], ["As", "4e", 0.0409, 0.1437, 0.639], ["As", "4e", 0.2587, 0.2213, 0.1322], ["As", "4e", 0.2932, 0.5031, 0.1855], ["As", "4e", 0.3155, 0.079, 0.8724], ["As", "4e", 0.3438, 0.7183, 0.7202], ["As", "4e", 0.3539, 0.686, 0.5265], ["As", "4e", 0.3899, 0.5595, 0.8238]], "relaxed_in": "r²SCAN+rVV10", "starting_structure": "a measured one from the Crystallography Open Database"}, "ground_state": {"method": "r²SCAN+rVV10", "program": "our DFT code", "energy_above_hull_meV_per_atom": 0, "magnetic_order": "none"}, "notes_on_the_results": {"notes": ["VASP then ran HSE06 on four of the defect's structures and on the perfect cell, with the atoms held. Those are the states that were stable in r²SCAN or might become so, and the hybrid hasn't tested any other charge. The valence-band top is the perfect cell's highest level, moved by r²SCAN's step from its k-point to the true top, and the gap of 1.8 eV is HSE06's by our DFT code.", "As the Fermi level rises through the gap, the defect's charge seems to go from +2 to 0, then −2. (+2/0) isn't settled, and came out 0.35 eV above the valence-band top and 1.40 eV below the conduction-band bottom. It takes more than one electron at once (negative U), and there the charge +1 lies 0.40 eV higher. (0/−2) isn't settled: at a charge of −1, its hole might trap itself in so polar a crystal, and no distortion that would trap it was calculated. Whatever that state's energy, the charges 0 and −2 cross 0.80 eV above the valence-band top and 0.96 eV below the conduction-band bottom. The charge of 0 may not be stable at all, since the state at a charge of −1 may lie lower.", "Counting from the valence-band top, the study from r²SCAN+rVV10's energies, in the same gap, has (+2/0) at 0.27 eV; (0/−2) unsettled at 0.72 eV.", "At a charge of 0, its 11 nearest As (at first 3.33 to 4.06 Å away) move by up to 0.1 Å outwards and 0.5 Å inwards, and two As have formed a bond of 2.48 Å. At a charge of −2, its 11 nearest As (at first 3.33 to 4.06 Å away) move by up to 0.1 Å outwards and 0.1 Å inwards. At a charge of +2, one As atom nearby moves 1.1 Å, and then has 3 As at 2.48 to 2.59 Å, while 8 other As atoms move 0.6 to 1.0 Å, and 4 atoms have between them formed 2 As–As bonds of 2.49 to 2.59 Å.", "The study in r²SCAN has these doubts, which the hybrid hasn't tested. Two or more of the vacancy's holes can bond the anions around it in many ways, and the search began from few of those. In our tests on cations' vacancies a wider one lowered some states by over 1 eV, and changed the stable charges of 25 of 38, mostly by adding a positive one low in the gap. So at the charges that hold that many holes the energy may be too high, and a stable charge or a level may be missing or wrong."], "on_the_method": {"known_error": "This sort of defect wasn't checked systematically, but donors' levels deeper than 0.1 eV were 0.3 eV from measured ones on average, and anion vacancies' 0.5 eV."}}, "run_times": {"this_property": ["Our DFT code, r²SCAN single point (34 atoms, 12 k-points): 34 s on 4 vCPUs (AMD EPYC).", "Our DFT code, r²SCAN single point (34 atoms, 54 k-points): 30 s on 16 vCPUs (AMD EPYC).", "Our DFT code, r²SCAN single point with band energies, 3 runs (34 atoms, 12 k-points): from 56 s (bands at 49 k-points) to 66 s (bands at 55 k-points) on 16 vCPUs (AMD EPYC), summing to 3.1 min.", "Our DFT code, HSE06 single point with band energies (34 atoms, 6 k-points, bands at 6 k-points): 6.6 min on 32 vCPUs (AMD EPYC).", "Our DFT code, r²SCAN single point with band energies (34 atoms, 24 k-points, bands at 4 k-points): 23 s on 16 vCPUs (AMD EPYC).", "Our DFT code, r²SCAN DFPT Γ-point phonons, permittivity and Born charges with their ground state (34 atoms, 36 k-points, 60-point k-mesh for the density and further k-points of its own for the field's response): 13 min on 16 vCPUs (AMD EPYC).", "pydefect, finite-size charge corrections, 18 runs: 2 to 3 s each on 4 vCPUs (AMD EPYC), summing to 46 s.", "Its runs, timed or not, include those on the perfect crystal, and the semilocal search for the defect's structures."]}}